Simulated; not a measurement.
{"formula": "BaYb2Si3O10", "space_group": "P2_1/m", "property": "effective masses", "method": {"name": "r²SCAN without spin–orbit coupling or phonons, as the bare bands' conductivity masses, averaged over each edge's carriers at 300 K", "program": "The DFT code and BoltzTraP2 26.3.1"}, "notes": ["A carrier's mass is the harmonic mean over directions.", "The distance to the next band is the least at one k-point, among the states within 0.1 eV of the edge.", "Spin–orbit coupling on its heavy atoms can change the masses markedly.", "The moments are held in their order, which a real crystal may have lost at 300 K. Another order, even of nearly the same energy, can halve or double a heavy mass.", "Values are capped at 50 mₑ. A heavier mass is only rough, and the interpolation's noise can make it far too light.", "Coordinates of k are in the reciprocal axes of the conventional cell.", "The remaining notes are on the crystal's structure and ground state.", "r²SCAN binds trivalent Yb too weakly, by about 0.6 eV for each Yb atom beyond its usual error, and divalent YbCl₂ by 0.4, in our tests against measurement. It also puts Yb's filled 4f levels too high, which narrows the gap of a compound of divalent Yb or closes it.", "Beside the open 4f shell of trivalent Ce, Eu or Yb, the gap in r²SCAN usually opens at the 4f levels, and was 4 to 8 times too narrow in our tests on five oxides.", "With spin–orbit coupling a gap in r²SCAN is usually too narrow, so it needn't be nearer the real one than the gap without.", "r²SCAN can choose the wrong magnetic order, or give one to a crystal that really has none."], "caution": "Some of these results are doubtful; see the notes after them.", "structure": {"cell": {"a": 5.387, "b": 12.106, "c": 6.797, "beta": 106.64}, "sites": [["Ba", "2e", 0.2392, 0.25, 0.4829], ["Yb", "4f", 0.1557, 0.5998, 0.18], ["Si", "2e", 0.4197, 0.25, 0.0143], ["Si", "4f", 0.3047, 0.5589, 0.7107], ["O", "2e", 0.1248, 0.25, 0.8666], ["O", "2e", 0.6349, 0.25, 0.8908], ["O", "4f", 0.1038, 0.5486, 0.8515], ["O", "4f", 0.1596, 0.6195, 0.4973], ["O", "4f", 0.4379, 0.0574, 0.6909], ["O", "4f", 0.453, 0.1422, 0.1653]], "relaxed_in": "r²SCAN", "starting_structure": "a measured one from the Crystallography Open Database"}, "values": {"electron_mass_mₑ": "over 50", "electron_masses_by_direction_mₑ": {"at 5° from a": "over 50", "at 5° from the normal to the ab plane": "over 50", "along b": "over 50"}, "electron_density_of_states_mass_mₑ": 28, "effective_density_of_conduction_states_at_300_K_per_cm3": 3.7e+21, "conduction_bottom_at": "zone-boundary point k = (0.5, 0, −0.5)", "distance_to_the_next_conduction_band_of_its_spin_eV": 0.02, "hole_mass_mₑ": 23, "hole_masses_by_direction_mₑ": {"at 6° from c": 10, "at 6° from the normal to the bc plane": 39, "along b": "over 50"}, "hole_density_of_states_mass_mₑ": 14, "effective_density_of_valence_states_at_300_K_per_cm3": 1.3e+21, "valence_top_at": "zone-boundary point k = (0.5, 0, 0)", "distance_to_the_next_valence_band_of_its_spin_eV": 0.01}, "ground_state": {"method": "r²SCAN", "program": "dft", "energy_above_hull_meV_per_atom": 0, "magnetic_order": "antiferromagnetic"}, "notes_on_the_results": {"notes": ["The conduction band comes within 0.02 eV of its bottom at the zone-boundary point k = (0.5, 0, 0) too.", "Electrons, whose edge lies at the zone-boundary point k = (0.5, 0, −0.5): 140 mₑ at 5° from a, 670 at 5° from the normal to the ab plane and 1200 along b, with a harmonic mean of 320. Their band comes within 0.02 eV of that edge at the zone-boundary point k = (0.5, 0, 0), where the gap counts as direct. Their density-of-states mass, with all bands and valleys, is 28.0 mₑ. At the edge's own wavevector, the next band of its spin lies 0.04 eV higher. Among the states within 0.1 eV of the edge, that vertical distance falls to about 0.02 eV.", "Holes, whose edge lies at the zone-boundary point k = (0.5, 0, 0): 10.1 mₑ at 6° from c, 38.9 at 6° from the normal to the bc plane and 190 along b, with a harmonic mean of 23.0. Their density-of-states mass, with all bands and valleys, is 13.9 mₑ. At the edge's own wavevector, the next band of its spin lies 0.05 eV lower. Among the states within 0.1 eV of the edge, that vertical distance falls to about 0.01 eV.", "HSE06 puts the conduction bottom at zone-boundary point k = (0.5, 0, 0), so the electrons' masses may differ from these.", "HSE06 puts the valence top at Γ, so the holes' masses may differ from these.", "The gap of these bands, 0.96 eV, is well under HSE06's, 4.83, so their edges may be other states than the real ones, or have other shapes."], "on_the_method": {"known_error": "We have no test on magnets or on bands as narrow as its electrons' and holes', whose masses depend strongly on the functional, and whose real carriers often hop as small polarons."}}, "run_times": {"this_property": ["r²SCAN single point with band energies, 6 runs (32 atoms, 105 k-points, spin-polarised): from 6.3 min (bands at 44 k-points) to 8.4 min (bands at 160 k-points) on 16 vCPUs (AMD EPYC), summing to 44 min.", "BoltzTraP2, band interpolation and Boltzmann transport (32 atoms, 20 bands, 74 irreducible k-points): 6 s on 4 vCPUs (AMD EPYC).", "Together these used 12 vCPU-hours."]}}